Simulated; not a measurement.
{"formula": "CaPdPt2Si2", "space_group": "P-3m1", "property": "orbital make-up of the electronic states", "method": {"name": "r²SCAN, with Löwdin's projections of the states", "program": "our DFT code", "known_error": "In our tests on 61 crystals, our DFT code and VASP agreed within 0.05 eV on a centre and 1 point on a share nine times in ten, but another choice of orbitals often changes a share by 10 to 60% of itself, and typically moves a centre by 0.1 eV, or by 0.3 for an early metal's d and 0.7 for a metal's p."}, "notes": ["Our DFT code projects the states on free atoms' orbitals, made orthogonal by Löwdin's method, and our own script averages over energy, so counts and shares are approximate.", "A shell's centre is the mean energy of the middle 80% of its filled states, over all its element's atoms, and its marks are the means around their 10% and 90% points. Its count includes its share of the bonds, so a formally empty shell has one too.", "Energies are from the Fermi level, and states are counted down to −12 eV, or −17 for Si 3p. A shell may have gaps between its marks, so its centre is a mean and needn't be a level. Weight in a distant band can pull a mark far out, and the centre too.", "Densities of states are of both spins, and are converged to about 5%, except beside narrow peaks and in dips. Those at the Fermi level are averaged over about 0.1 eV, so beside a steep edge they take in its tail.", "The rest of the states lies in shells that aren't named, such as most elements' outer s, or in no orbital, as between the atoms. Most metals' empty p shells aren't projected on, so their neighbours' counts and shares take in part of that weight.", "The empty d shell of Ca is projected on for the shares, and not for the counts.", "The d shell of Ca is wide enough to take in part of the neighbours' states, so its weight at the Fermi level can be too high.", "These states are calculated without spin–orbit coupling, which would split Pt 5d."], "structure": {"cell": {"a": 4.161, "c": 6.968}, "sites": [["Ca", "1a", 0, 0, 0], ["Pd", "1b", 0, 0, 0.5], ["Pt", "2d", "1/3", "2/3", 0.3047], ["Si", "2d", "1/3", "2/3", 0.6841]], "relaxed_in": "r²SCAN", "starting_structure": "a calculated one from the Alexandria database"}, "values": {"filled_shells": {"Pd 4d": {"electrons_per_atom": 9.3, "centre_eV": -3.57, "lower_mark_eV": -6.3, "upper_mark_eV": -1.9}, "Pt 5d": {"electrons_per_atom": 9.0, "centre_eV": -4.18, "lower_mark_eV": -6.4, "upper_mark_eV": -2.2}, "Si 3p": {"electrons_per_atom": 3.0, "centre_eV": -4.11, "lower_mark_eV": -7.0, "upper_mark_eV": -0.7}}, "states_at_the_fermi_level_per_eV_per_atom": 0.34, "mean_states_per_eV_per_atom_in_ranges_from_the_fermi_level": {"−1.5 to 0 eV": 0.39, "−0.3 to 0 eV": 0.36, "0 to 0.3 eV": 0.32, "0 to 1.5 eV": 0.32}, "shares_at_the_fermi_level_percent": {"Si 3p": 36, "Pt 5d": 21, "Ca 3d": 15, "Pd 4d": 11, "the rest": 18}, "states_at_the_fermi_level_per_eV_per_atom_of_its_element": {"Ca 3d": 0.3, "Pd 4d": 0.22, "Pt 5d": 0.21, "Si 3p": 0.37}}, "ground_state": {"method": "r²SCAN", "program": "our DFT code", "energy_above_hull_meV_per_atom": 39, "magnetic_order": "none"}, "notes_on_the_results": {"notes": ["Within 1.5 eV of the Fermi level the density of states, per eV and atom and averaged over about 0.1 eV, is highest (0.48) at −1.25 eV. Within 1.5 eV of the Fermi level it is lowest (0.18) at +0.40 eV."]}, "run_times": {"this_property": ["Our DFT code, r²SCAN single point with density of states, 2 runs (6 atoms, 500 k-points, 3,240-point k-mesh for the density of states): 11 s each on 16 vCPUs (AMD EPYC).", "Of these, the runs added for the analysis of the shells (methods run: r²SCAN) used 2.9 vCPU-minutes.", "Of these, the runs added for the analysis of the Fermi level (methods run: r²SCAN) used 2.9 vCPU-minutes.", "A calculation may also rest on runs that weren't added for it."]}}